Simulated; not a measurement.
{"material": "amorphous Hf₀.₅Sr₀.₅O₁.₀₉N₀.₂₇ on 4H-SiC", "family": "amorphous insulators on GaN and silicon carbide", "design": {"channel": "4H-SiC", "host": "Sr", "guest": "Hf", "share": 0.5, "nitrogen": 0.2}, "what": "one periodic stack of amorphous Hf₀.₅Sr₀.₅O₁.₀₉N₀.₂₇ and 4H-SiC(0001), with two interfaces", "formula": "Hf21Sr21C120H24N14O54Si120", "method": "Quenched from the melt with the learned potential PET-MAD, and partly relaxed in r²SCAN with the channel's inner planes held. The barriers use this stack's line-up, HSE06 edges for the channel, and dielectric-dependent PBE0 edges for the vibrating glass. The channel is two mirrored halves, whose backs are capped with hydrogen and face each other across a gap.", "check_against_measurements": {"summary": "Barriers for holes were compared with 18 photoemission values from three groups, mostly of simple oxides on GaN. A change of insulator within one group's values was 0.63 eV off, against 1.03 eV for predicting no change, but among the metal oxides alone it was hardly better than predicting no change. Barriers for electrons failed the same check (1.6 eV off, no better than no change), and oxynitrides, the interface's own dipole and the other properties are unchecked.", "properties": {"barrier for holes": {"bar": "missed, with an error in a change of 0.63 eV, where 0.5 was allowed and predicting no change gives 1.03", "least_change_taken_as_resolved": "0.65 eV"}}, "failed": {"barrier for electrons": "an error in a change of 1.63 eV, against a bar of 0.50 and 1.60 for predicting no change"}}, "known_limit": "Against 12 measured cases on GaN and SiC, ten of this method's conduction edges were within about 0.8 eV, as often high as low. MgO's was about 3 eV too low, and that of an oxide of Al and Ti 1.5 eV too high. So a change in the barrier for electrons between insulators was no better than predicting none.", "caveats": ["By our own rule, a cell is partly crystallised if its cations' strongest Bragg peak is over half a perfect crystal's. Glassy ones have 0.15 to 0.4 of it, and some lie between.", "The hybrid's gaps of these glasses can miss those of real films by about 2 eV either way. Silica's is 9.9 eV against a measured 8.9 (Afanas'ev and Stesmans, 2000), and MgO's barriers on GaN are 2.3 eV for holes and 0.1 for electrons, against a measured 1.2 and 2.8 (Supardan and colleagues, 2019)."], "against_photoemission": "This very pair wasn't compared. In the check's Al₂Hf₂O₇ on 4H-SiC, the insulator's conduction edge over the channel's valence edge is 0.24 eV below one group's measured value, and the barrier for holes is 1.01 eV above one group's measured value. In the check's HfO₂ on 4H-SiC, the insulator's conduction edge over the channel's valence edge is 0.23 eV above one group's measured value, and the barrier for holes is 0.57 eV above one group's measured value. Nitrogen moves the valence edge, and this design may miss by another amount.", "quench_ps": 13.8, "partly_crystallised": false, "strongest_bragg_peak_of_the_cations": 0.201, "barriers_ev": {"electrons": 0.05, "holes": 0.972}, "r2scan_gap_at_one_k_point_ev": 1.401, "largest_force_left_ev_angstrom": 0.175, "structure_from_learned_potential": {"lattice_angstrom": [[9.228, 5.328, 0.0], [-9.228, 5.328, 0.0], [0.0, 0.0, 48.334]], "sites_fractional": [["Si", 0.0033, 0.506, 0.5653], ["Si", 0.1688, 0.8341, 0.5677], ["Si", 0.9978, 0.0034, 0.5691], ["Si", 0.1606, 0.3367, 0.5694], ["Si", 0.3332, 0.6666, 0.5683], ["Si", 0.3306, 0.1663, 0.5696], ["Si", 0.4969, 0.4974, 0.5685], ["Si", 0.6682, 0.8318, 0.569], ["Si", 0.4968, 0.997, 0.566], ["Si", 0.6662, 0.3416, 0.5667], ["Si", 0.8337, 0.6685, 0.5572], ["Si", 0.8299, 0.1733, 0.5708], ["C", 0.1699, 0.6711, 0.5535], ["C", 0.331, 0.0013, 0.5542], ["C", 0.1649, 0.1693, 0.5561], ["C", 0.3308, 0.4993, 0.5553], ["C", 0.5013, 0.8314, 0.5544], ["C", 0.4951, 0.3318, 0.5543], ["C", 0.6643, 0.6647, 0.5536], ["C", 0.8321, 0.0041, 0.556], ["C", 0.6642, 0.1694, 0.5552], ["C", 0.8353, 0.5022, 0.5521], ["C", 0.0021, 0.8377, 0.5546], ["C", 0.9967, 0.3345, 0.5544], ["Si", 0.1683, 0.6678, 0.5148], ["Si", 0.3332, 0.0007, 0.5152], ["Si", 0.1665, 0.168, 0.5161], ["Si", 0.3322, 0.4992, 0.5158], ["Si", 0.5003, 0.8329, 0.5153], ["Si", 0.4978, 0.332, 0.5154], ["Si", 0.6648, 0.6661, 0.5141], ["Si", 0.8331, 0.0019, 0.5162], ["Si", 0.6664, 0.1668, 0.5157], ["Si", 0.8334, 0.4992, 0.5133], ["Si", 0.0017, 0.8354, 0.5143], ["Si", 0.9996, 0.3326, 0.5154], ["C", 0.1667, 0.5, 0.502], ["C", 0.3333, 0.8333, 0.502], ["C", 0.1667, 1.0, 0.502], ["C", 0.3333, 0.3333, 0.502], ["C", 0.5, 0.6667, 0.502], ["C", 0.5, 0.1667, 0.502], ["C", 0.6667, 0.5, 0.502], ["C", 0.8333, 0.8333, 0.502], ["C", 0.6667, 1.0, 0.502], ["C", 0.8333, 0.3333, 0.502], ["C", 0.0, 0.6667, 0.502], ["C", 0.0, 0.1667, 0.502], ["Si", 0.1667, 0.5, 0.4628], ["Si", 0.3333, 0.8333, 0.4628], ["Si", 0.1667, 1.0, 0.4628], ["Si", 0.3333, 0.3333, 0.4628], ["Si", 0.5, 0.6667, 0.4628], ["Si", 0.5, 0.1667, 0.4628], ["Si", 0.6667, 0.5, 0.4628], ["Si", 0.8333, 0.8333, 0.4628], ["Si", 0.6667, 1.0, 0.4628], ["Si", 0.8333, 0.3333, 0.4628], ["Si", 0.0, 0.6667, 0.4628], ["Si", 0.0, 0.1667, 0.4628], ["C", 0.1667, 0.6667, 0.4497], ["C", 0.3333, 0.0, 0.4497], ["C", 0.1667, 0.1667, 0.4497], ["C", 0.3333, 0.5, 0.4497], ["C", 0.5, 0.8333, 0.4497], ["C", 0.5, 0.3333, 0.4497], ["C", 0.6667, 0.6667, 0.4497], ["C", 0.8333, 0.0, 0.4497], ["C", 0.6667, 0.1667, 0.4497], ["C", 0.8333, 0.5, 0.4497], ["C", 0.0, 0.8333, 0.4497], ["C", 0.0, 0.3333, 0.4497], ["Si", 0.1667, 0.6667, 0.4107], ["Si", 0.3333, 0.0, 0.4107], ["Si", 0.1667, 0.1667, 0.4107], ["Si", 0.3333, 0.5, 0.4107], ["Si", 0.5, 0.8333, 0.4107], ["Si", 0.5, 0.3333, 0.4107], ["Si", 0.6667, 0.6667, 0.4107], ["Si", 0.8333, 0.0, 0.4107], ["Si", 0.6667, 0.1667, 0.4107], ["Si", 0.8333, 0.5, 0.4107], ["Si", 0.0, 0.8333, 0.4107], ["Si", 0.0, 0.3333, 0.4107], ["C", 1.0, 0.5, 0.3978], ["C", 0.1667, 0.8333, 0.3978], ["C", 0.0, 0.0, 0.3978], ["C", 0.1667, 0.3333, 0.3978], ["C", 0.3333, 0.6667, 0.3978], ["C", 0.3333, 0.1667, 0.3978], ["C", 0.5, 0.5, 0.3978], ["C", 0.6667, 0.8333, 0.3978], ["C", 0.5, 1.0, 0.3978], ["C", 0.6667, 0.3333, 0.3978], ["C", 0.8333, 0.6667, 0.3978], ["C", 0.8333, 0.1667, 0.3978], ["Si", 1.0, 0.5, 0.3586], ["Si", 0.1667, 0.8333, 0.3586], ["Si", 0.0, 0.0, 0.3586], ["Si", 0.1667, 0.3333, 0.3586], ["Si", 0.3333, 0.6667, 0.3586], ["Si", 0.3333, 0.1667, 0.3586], ["Si", 0.5, 0.5, 0.3586], ["Si", 0.6667, 0.8333, 0.3586], ["Si", 0.5, 1.0, 0.3586], ["Si", 0.6667, 0.3333, 0.3586], ["Si", 0.8333, 0.6667, 0.3586], ["Si", 0.8333, 0.1667, 0.3586], ["C", 0.1667, 0.6667, 0.3456], ["C", 0.3333, 0.0, 0.3456], ["C", 0.1667, 0.1667, 0.3456], ["C", 0.3333, 0.5, 0.3456], ["C", 0.5, 0.8333, 0.3456], ["C", 0.5, 0.3333, 0.3456], ["C", 0.6667, 0.6667, 0.3456], ["C", 0.8333, 0.0, 0.3456], ["C", 0.6667, 0.1667, 0.3456], ["C", 0.8333, 0.5, 0.3456], ["C", 0.0, 0.8333, 0.3456], ["C", 0.0, 0.3333, 0.3456], ["H", 0.1667, 0.6667, 0.3234], ["H", 0.3333, 0.0, 0.3234], ["H", 0.1667, 0.1667, 0.3234], ["H", 0.3333, 0.5, 0.3234], ["H", 0.5, 0.8333, 0.3234], ["H", 0.5, 0.3333, 0.3234], ["H", 0.6667, 0.6667, 0.3234], ["H", 0.8333, 0.0, 0.3234], ["H", 0.6667, 0.1667, 0.3234], ["H", 0.8333, 0.5, 0.3234], ["H", 0.0, 0.8333, 0.3234], ["H", 0.0, 0.3333, 0.3234], ["Si", 0.0031, 0.499, 0.9977], ["Si", 0.1706, 0.8316, 0.9982], ["Si", 0.9993, 0.9981, 0.9997], ["Si", 0.1639, 0.331, 0.0001], ["Si", 0.3333, 0.6647, 0.0074], ["Si", 0.3345, 0.1678, 0.998], ["Si", 0.4986, 0.498, 0.0024], ["Si", 0.6622, 0.8284, 0.9983], ["Si", 0.5, 0.0022, 0.9988], ["Si", 0.6686, 0.3324, 0.0002], ["Si", 0.8279, 0.6632, 0.9975], ["Si", 0.8305, 0.1634, 0.9975], ["C", 0.1655, 0.6649, 0.0135], ["C", 0.3334, 0.0001, 0.012], ["C", 0.1668, 0.1658, 0.0126], ["C", 0.3297, 0.4958, 0.0147], ["C", 0.5005, 0.8353, 0.0129], ["C", 0.5005, 0.3313, 0.0134], ["C", 0.6668, 0.6669, 0.0132], ["C", 0.8304, 0.9963, 0.0119], ["C", 0.6665, 0.1645, 0.0128], ["C", 0.8361, 0.5013, 0.0116], ["C", 0.9994, 0.8295, 0.0109], ["C", 0.9975, 0.331, 0.012], ["Si", 0.1656, 0.6663, 0.0527], ["Si", 0.3335, 0.0006, 0.0514], ["Si", 0.1666, 0.1663, 0.0518], ["Si", 0.3321, 0.4985, 0.0535], ["Si", 0.501, 0.8348, 0.0526], ["Si", 0.5002, 0.3324, 0.0521], ["Si", 0.6681, 0.6675, 0.052], ["Si", 0.8328, 0.9994, 0.0513], ["Si", 0.6667, 0.1663, 0.0517], ["Si", 0.8339, 0.5005, 0.0513], ["Si", 0.9996, 0.8324, 0.0511], ["Si", 0.9987, 0.3325, 0.0514], ["C", 0.1667, 0.5, 0.065], ["C", 0.3333, 0.8333, 0.065], ["C", 0.1667, 1.0, 0.065], ["C", 0.3333, 0.3333, 0.065], ["C", 0.5, 0.6667, 0.065], ["C", 0.5, 0.1667, 0.065], ["C", 0.6667, 0.5, 0.065], ["C", 0.8333, 0.8333, 0.065], ["C", 0.6667, 1.0, 0.065], ["C", 0.8333, 0.3333, 0.065], ["C", 0.0, 0.6667, 0.065], ["C", 0.0, 0.1667, 0.065], ["Si", 0.1667, 0.5, 0.1042], ["Si", 0.3333, 0.8333, 0.1042], ["Si", 0.1667, 1.0, 0.1042], ["Si", 0.3333, 0.3333, 0.1042], ["Si", 0.5, 0.6667, 0.1042], ["Si", 0.5, 0.1667, 0.1042], ["Si", 0.6667, 0.5, 0.1042], ["Si", 0.8333, 0.8333, 0.1042], ["Si", 0.6667, 1.0, 0.1042], ["Si", 0.8333, 0.3333, 0.1042], ["Si", 0.0, 0.6667, 0.1042], ["Si", 0.0, 0.1667, 0.1042], ["C", 0.1667, 0.6667, 0.1172], ["C", 0.3333, 0.0, 0.1172], ["C", 0.1667, 0.1667, 0.1172], ["C", 0.3333, 0.5, 0.1172], ["C", 0.5, 0.8333, 0.1172], ["C", 0.5, 0.3333, 0.1172], ["C", 0.6667, 0.6667, 0.1172], ["C", 0.8333, 0.0, 0.1172], ["C", 0.6667, 0.1667, 0.1172], ["C", 0.8333, 0.5, 0.1172], ["C", 0.0, 0.8333, 0.1172], ["C", 0.0, 0.3333, 0.1172], ["Si", 0.1667, 0.6667, 0.1563], ["Si", 0.3333, 0.0, 0.1563], ["Si", 0.1667, 0.1667, 0.1563], ["Si", 0.3333, 0.5, 0.1563], ["Si", 0.5, 0.8333, 0.1563], ["Si", 0.5, 0.3333, 0.1563], ["Si", 0.6667, 0.6667, 0.1563], ["Si", 0.8333, 0.0, 0.1563], ["Si", 0.6667, 0.1667, 0.1563], ["Si", 0.8333, 0.5, 0.1563], ["Si", 0.0, 0.8333, 0.1563], ["Si", 0.0, 0.3333, 0.1563], ["C", 1.0, 0.5, 0.1692], ["C", 0.1667, 0.8333, 0.1692], ["C", 0.0, 0.0, 0.1692], ["C", 0.1667, 0.3333, 0.1692], ["C", 0.3333, 0.6667, 0.1692], ["C", 0.3333, 0.1667, 0.1692], ["C", 0.5, 0.5, 0.1692], ["C", 0.6667, 0.8333, 0.1692], ["C", 0.5, 1.0, 0.1692], ["C", 0.6667, 0.3333, 0.1692], ["C", 0.8333, 0.6667, 0.1692], ["C", 0.8333, 0.1667, 0.1692], ["Si", 1.0, 0.5, 0.2084], ["Si", 0.1667, 0.8333, 0.2084], ["Si", 0.0, 0.0, 0.2084], ["Si", 0.1667, 0.3333, 0.2084], ["Si", 0.3333, 0.6667, 0.2084], ["Si", 0.3333, 0.1667, 0.2084], ["Si", 0.5, 0.5, 0.2084], ["Si", 0.6667, 0.8333, 0.2084], ["Si", 0.5, 1.0, 0.2084], ["Si", 0.6667, 0.3333, 0.2084], ["Si", 0.8333, 0.6667, 0.2084], ["Si", 0.8333, 0.1667, 0.2084], ["C", 0.1667, 0.6667, 0.2214], ["C", 0.3333, 0.0, 0.2214], ["C", 0.1667, 0.1667, 0.2214], ["C", 0.3333, 0.5, 0.2214], ["C", 0.5, 0.8333, 0.2214], ["C", 0.5, 0.3333, 0.2214], ["C", 0.6667, 0.6667, 0.2214], ["C", 0.8333, 0.0, 0.2214], ["C", 0.6667, 0.1667, 0.2214], ["C", 0.8333, 0.5, 0.2214], ["C", 0.0, 0.8333, 0.2214], ["C", 0.0, 0.3333, 0.2214], ["H", 0.1667, 0.6667, 0.2436], ["H", 0.3333, 0.0, 0.2436], ["H", 0.1667, 0.1667, 0.2436], ["H", 0.3333, 0.5, 0.2436], ["H", 0.5, 0.8333, 0.2436], ["H", 0.5, 0.3333, 0.2436], ["H", 0.6667, 0.6667, 0.2436], ["H", 0.8333, 0.0, 0.2436], ["H", 0.6667, 0.1667, 0.2436], ["H", 0.8333, 0.5, 0.2436], ["H", 0.0, 0.8333, 0.2436], ["H", 0.0, 0.3333, 0.2436], ["O", 0.5948, 0.7949, 0.7859], ["O", 0.6039, 0.0688, 0.8511], ["O", 0.9561, 0.8188, 0.6519], ["Sr", 0.7537, 0.6112, 0.623], ["O", 0.6173, 0.7188, 0.8597], ["O", 0.683, 0.3801, 0.5989], ["O", 0.531, 0.907, 0.6527], ["N", 0.3438, 0.1764, 0.9628], ["N", 0.0793, 0.214, 0.7171], ["O", 0.3152, 0.895, 0.8572], ["Sr", 0.8489, 0.4929, 0.9331], ["Hf", 0.1422, 0.9718, 0.6318], ["O", 0.3571, 0.1605, 0.7198], ["O", 0.327, 0.6703, 0.602], ["Sr", 0.7945, 0.0443, 0.8027], ["Sr", 0.307, 0.2566, 0.8717], ["Hf", 0.6228, 0.8339, 0.7462], ["Hf", 0.1761, 0.1108, 0.699], ["O", 0.3246, 0.158, 0.6041], ["Sr", 0.1446, 0.3072, 0.7693], ["O", 0.0381, 0.9041, 0.708], ["O", 0.043, 0.051, 0.7892], ["Hf", 0.1084, 0.729, 0.8652], ["N", 0.4263, 0.546, 0.9147], ["Sr", 0.0879, 0.7121, 0.6784], ["Sr", 0.8769, 0.4653, 0.7476], ["O", 0.1618, 0.5857, 0.8032], ["O", 0.2822, 0.9427, 0.7926], ["N", 0.1649, 0.2053, 0.915], ["Hf", 0.5129, 0.1934, 0.9394], ["O", 0.0249, 0.513, 0.9645], ["O", 0.6037, 0.1212, 0.7961], ["Hf", 0.7958, 0.3809, 0.6821], ["O", 0.009, 0.7403, 0.8981], ["O", 0.3816, 0.3869, 0.7773], ["Sr", 0.7987, 0.9797, 0.6353], ["O", 0.3332, 0.424, 0.6876], ["O", 0.3256, 0.4764, 0.8468], ["N", 0.0187, 0.799, 0.8333], ["Hf", 0.6091, 0.6332, 0.9423], ["O", 0.7639, 0.2384, 0.7151], ["Hf", 0.1364, 0.4698, 0.8366], ["O", 0.0853, 0.0803, 0.8509], ["Sr", 0.2646, 0.7371, 0.7621], ["O", 0.1284, 0.5136, 0.7287], ["Sr", 0.1452, 0.9519, 0.9311], ["Sr", 0.8717, 0.8784, 0.8734], ["Hf", 0.1498, 0.4219, 0.6946], ["O", 0.1733, 0.84, 0.6017], ["O", 0.678, 0.811, 0.6014], ["Sr", 0.5479, 0.5683, 0.81], ["O", 0.6738, 0.3278, 0.9666], ["O", 0.1452, 0.3472, 0.6036], ["Hf", 0.8661, 0.122, 0.7099], ["O", 0.9783, 0.5299, 0.846], ["O", 0.9536, 0.294, 0.6727], ["Hf", 0.335, 0.3469, 0.9386], ["O", 0.6488, 0.6333, 0.6664], ["O", 0.0067, 0.0048, 0.9656], ["O", 0.7957, 0.9482, 0.687], ["N", 0.83, 0.1954, 0.6066], ["O", 0.5892, 0.2837, 0.6738], ["Hf", 0.6639, 0.9836, 0.9372], ["Hf", 0.8153, 0.7492, 0.6911], ["Hf", 0.9941, 0.1457, 0.9405], ["O", 0.9758, 0.2878, 0.8208], ["Sr", 0.4735, 0.0372, 0.6937], ["O", 0.8345, 0.9927, 0.9161], ["O", 0.0279, 0.6997, 0.767], ["O", 0.8824, 0.4689, 0.6463], ["Sr", 0.569, 0.1883, 0.6273], ["O", 0.1666, 0.3308, 0.9658], ["Hf", 0.972, 0.6318, 0.8063], ["O", 0.8054, 0.0271, 0.7482], ["Hf", 0.9809, 0.3731, 0.6251], ["O", 0.3719, 0.0741, 0.9063], ["Hf", 0.3598, 0.8331, 0.6281], ["N", 0.2775, 0.9269, 0.6548], ["O", 0.0055, 0.5211, 0.5985], ["Hf", 0.4898, 0.0031, 0.8864], ["N", 0.6842, 0.7122, 0.7258], ["Sr", 0.2869, 0.6786, 0.9431], ["O", 0.8025, 0.6526, 0.963], ["O", 0.2165, 0.5852, 0.6656], ["Hf", 0.434, 0.6529, 0.88], ["Hf", 0.4375, 0.0139, 0.8217], ["O", 0.2136, 0.6116, 0.8732], ["O", 0.508, 0.0067, 0.9644], ["Sr", 0.4846, 0.7093, 0.6822], ["Sr", 0.5343, 0.4344, 0.7086], ["O", 0.0024, 0.9921, 0.6027], ["O", 0.4819, 0.9811, 0.5997], ["N", 0.6323, 0.8118, 0.963], ["N", 0.4895, 0.8399, 0.906], ["Sr", 0.947, 0.8612, 0.7547], ["O", 0.6469, 0.1459, 0.9139], ["N", 0.7662, 0.4952, 0.7982], ["O", 0.5067, 0.5022, 0.6015], ["N", 0.4758, 0.4994, 0.9685], ["Sr", 0.7539, 0.3136, 0.8319], ["Sr", 0.3338, 0.3717, 0.6347], ["O", 0.186, 0.8201, 0.9652], ["O", 0.1718, 0.1369, 0.6582], ["O", 0.4641, 0.8409, 0.7258], ["O", 0.5478, 0.3788, 0.9225], ["Sr", 0.4456, 0.2118, 0.7715], ["Hf", 0.1412, 0.0083, 0.8194], ["N", 0.8271, 0.1512, 0.9623], ["O", 0.3737, 0.1561, 0.8286], ["N", 0.837, 0.562, 0.7021]]}, "structure_after_r2scan": {"lattice_angstrom": [[9.228, 5.328, 0.0], [-9.228, 5.328, 0.0], [0.0, 0.0, 48.334]], "sites_fractional": [["Si", 0.0036, 0.5058, 0.5655], ["Si", 0.1703, 0.8342, 0.5668], ["Si", 0.9984, 0.0022, 0.5689], ["Si", 0.1636, 0.3368, 0.5687], ["Si", 0.3339, 0.6672, 0.5678], ["Si", 0.3302, 0.1651, 0.5698], ["Si", 0.4956, 0.4967, 0.5682], ["Si", 0.6694, 0.8332, 0.569], ["Si", 0.4993, 0.0009, 0.5656], ["Si", 0.6657, 0.3422, 0.5666], ["Si", 0.8345, 0.6686, 0.5573], ["Si", 0.8335, 0.1728, 0.5713], ["C", 0.1697, 0.67, 0.5534], ["C", 0.3324, 0.0019, 0.5539], ["C", 0.1653, 0.1686, 0.5559], ["C", 0.332, 0.5007, 0.5548], ["C", 0.5023, 0.8335, 0.5546], ["C", 0.4948, 0.3315, 0.5543], ["C", 0.6649, 0.6651, 0.5539], ["C", 0.8333, 0.0036, 0.5559], ["C", 0.6674, 0.1714, 0.5553], ["C", 0.8359, 0.5025, 0.5522], ["C", 0.0027, 0.837, 0.5543], ["C", 0.9985, 0.3353, 0.5545], ["Si", 0.1682, 0.6673, 0.5148], ["Si", 0.3334, 0.0008, 0.5151], ["Si", 0.1665, 0.1677, 0.5161], ["Si", 0.3324, 0.4994, 0.5156], ["Si", 0.5007, 0.8333, 0.5154], ["Si", 0.4974, 0.3315, 0.5155], ["Si", 0.6651, 0.666, 0.5142], ["Si", 0.8334, 0.0019, 0.5162], ["Si", 0.667, 0.1673, 0.5157], ["Si", 0.8336, 0.4993, 0.5134], ["Si", 0.0015, 0.835, 0.5141], ["Si", 0.9997, 0.3328, 0.5155], ["C", 0.1667, 0.5, 0.502], ["C", 0.3333, 0.8333, 0.502], ["C", 0.1667, 1.0, 0.502], ["C", 0.3333, 0.3333, 0.502], ["C", 0.5, 0.6667, 0.502], ["C", 0.5, 0.1667, 0.502], ["C", 0.6667, 0.5, 0.502], ["C", 0.8333, 0.8333, 0.502], ["C", 0.6667, 1.0, 0.502], ["C", 0.8333, 0.3333, 0.502], ["C", 0.0, 0.6667, 0.502], ["C", 0.0, 0.1667, 0.502], ["Si", 0.1667, 0.5, 0.4628], ["Si", 0.3333, 0.8333, 0.4628], ["Si", 0.1667, 1.0, 0.4628], ["Si", 0.3333, 0.3333, 0.4628], ["Si", 0.5, 0.6667, 0.4628], ["Si", 0.5, 0.1667, 0.4628], ["Si", 0.6667, 0.5, 0.4628], ["Si", 0.8333, 0.8333, 0.4628], ["Si", 0.6667, 1.0, 0.4628], ["Si", 0.8333, 0.3333, 0.4628], ["Si", 0.0, 0.6667, 0.4628], ["Si", 0.0, 0.1667, 0.4628], ["C", 0.1667, 0.6667, 0.4497], ["C", 0.3333, 0.0, 0.4497], ["C", 0.1667, 0.1667, 0.4497], ["C", 0.3333, 0.5, 0.4497], ["C", 0.5, 0.8333, 0.4497], ["C", 0.5, 0.3333, 0.4497], ["C", 0.6667, 0.6667, 0.4497], ["C", 0.8333, 0.0, 0.4497], ["C", 0.6667, 0.1667, 0.4497], ["C", 0.8333, 0.5, 0.4497], ["C", 0.0, 0.8333, 0.4497], ["C", 0.0, 0.3333, 0.4497], ["Si", 0.1667, 0.6667, 0.4107], ["Si", 0.3333, 0.0, 0.4107], ["Si", 0.1667, 0.1667, 0.4107], ["Si", 0.3333, 0.5, 0.4107], ["Si", 0.5, 0.8333, 0.4107], ["Si", 0.5, 0.3333, 0.4107], ["Si", 0.6667, 0.6667, 0.4107], ["Si", 0.8333, 0.0, 0.4107], ["Si", 0.6667, 0.1667, 0.4107], ["Si", 0.8333, 0.5, 0.4107], ["Si", 0.0, 0.8333, 0.4107], ["Si", 0.0, 0.3333, 0.4107], ["C", 1.0, 0.5, 0.3978], ["C", 0.1667, 0.8333, 0.3978], ["C", 0.0, 0.0, 0.3978], ["C", 0.1667, 0.3333, 0.3978], ["C", 0.3333, 0.6667, 0.3978], ["C", 0.3333, 0.1667, 0.3978], ["C", 0.5, 0.5, 0.3978], ["C", 0.6667, 0.8333, 0.3978], ["C", 0.5, 1.0, 0.3978], ["C", 0.6667, 0.3333, 0.3978], ["C", 0.8333, 0.6667, 0.3978], ["C", 0.8333, 0.1667, 0.3978], ["Si", 1.0, 0.5, 0.3586], ["Si", 0.1667, 0.8333, 0.3586], ["Si", 0.0, 0.0, 0.3586], ["Si", 0.1667, 0.3333, 0.3586], ["Si", 0.3333, 0.6667, 0.3586], ["Si", 0.3333, 0.1667, 0.3586], ["Si", 0.5, 0.5, 0.3586], ["Si", 0.6667, 0.8333, 0.3586], ["Si", 0.5, 1.0, 0.3586], ["Si", 0.6667, 0.3333, 0.3586], ["Si", 0.8333, 0.6667, 0.3586], ["Si", 0.8333, 0.1667, 0.3586], ["C", 0.1667, 0.6667, 0.3456], ["C", 0.3333, 0.0, 0.3456], ["C", 0.1667, 0.1667, 0.3456], ["C", 0.3333, 0.5, 0.3456], ["C", 0.5, 0.8333, 0.3456], ["C", 0.5, 0.3333, 0.3456], ["C", 0.6667, 0.6667, 0.3456], ["C", 0.8333, 0.0, 0.3456], ["C", 0.6667, 0.1667, 0.3456], ["C", 0.8333, 0.5, 0.3456], ["C", 0.0, 0.8333, 0.3456], ["C", 0.0, 0.3333, 0.3456], ["H", 0.1667, 0.6667, 0.3234], ["H", 0.3333, 0.0, 0.3234], ["H", 0.1667, 0.1667, 0.3234], ["H", 0.3333, 0.5, 0.3234], ["H", 0.5, 0.8333, 0.3234], ["H", 0.5, 0.3333, 0.3234], ["H", 0.6667, 0.6667, 0.3234], ["H", 0.8333, 0.0, 0.3234], ["H", 0.6667, 0.1667, 0.3234], ["H", 0.8333, 0.5, 0.3234], ["H", 0.0, 0.8333, 0.3234], ["H", 0.0, 0.3333, 0.3234], ["Si", 0.0042, 0.498, 0.9977], ["Si", 0.1706, 0.8327, 0.9988], ["Si", 0.9999, 0.9987, 0.0002], ["Si", 0.1643, 0.3296, 0.0], ["Si", 0.3337, 0.6646, 0.009], ["Si", 0.333, 0.1662, 0.9982], ["Si", 0.5008, 0.4971, 0.0017], ["Si", 0.6636, 0.8289, 0.9992], ["Si", 0.4995, 0.0003, 0.9993], ["Si", 0.6657, 0.33, 0.9994], ["Si", 0.8299, 0.6634, 0.9974], ["Si", 0.8318, 0.1645, 0.9973], ["C", 0.1659, 0.6647, 0.0134], ["C", 0.3336, 0.9995, 0.0123], ["C", 0.1668, 0.1655, 0.013], ["C", 0.3313, 0.496, 0.0139], ["C", 0.5003, 0.8342, 0.0134], ["C", 0.5001, 0.3304, 0.0133], ["C", 0.6677, 0.6659, 0.0131], ["C", 0.8312, 0.9973, 0.0122], ["C", 0.6665, 0.1642, 0.0125], ["C", 0.8355, 0.4994, 0.0109], ["C", 0.9996, 0.8296, 0.0112], ["C", 0.9989, 0.3313, 0.012], ["Si", 0.1656, 0.6661, 0.0529], ["Si", 0.3336, 0.0009, 0.0515], ["Si", 0.1665, 0.1662, 0.0518], ["Si", 0.3323, 0.4983, 0.0533], ["Si", 0.5008, 0.8348, 0.053], ["Si", 0.5003, 0.3323, 0.0519], ["Si", 0.6684, 0.667, 0.0519], ["Si", 0.833, 0.9995, 0.0514], ["Si", 0.6667, 0.1665, 0.0515], ["Si", 0.8335, 0.4997, 0.0509], ["Si", 0.9995, 0.8325, 0.0511], ["Si", 0.9987, 0.332, 0.0513], ["C", 0.1667, 0.5, 0.065], ["C", 0.3333, 0.8333, 0.065], ["C", 0.1667, 1.0, 0.065], ["C", 0.3333, 0.3333, 0.065], ["C", 0.5, 0.6667, 0.065], ["C", 0.5, 0.1667, 0.065], ["C", 0.6667, 0.5, 0.065], ["C", 0.8333, 0.8333, 0.065], ["C", 0.6667, 1.0, 0.065], ["C", 0.8333, 0.3333, 0.065], ["C", 0.0, 0.6667, 0.065], ["C", 0.0, 0.1667, 0.065], ["Si", 0.1667, 0.5, 0.1042], ["Si", 0.3333, 0.8333, 0.1042], ["Si", 0.1667, 1.0, 0.1042], ["Si", 0.3333, 0.3333, 0.1042], ["Si", 0.5, 0.6667, 0.1042], ["Si", 0.5, 0.1667, 0.1042], ["Si", 0.6667, 0.5, 0.1042], ["Si", 0.8333, 0.8333, 0.1042], ["Si", 0.6667, 1.0, 0.1042], ["Si", 0.8333, 0.3333, 0.1042], ["Si", 0.0, 0.6667, 0.1042], ["Si", 0.0, 0.1667, 0.1042], ["C", 0.1667, 0.6667, 0.1172], ["C", 0.3333, 0.0, 0.1172], ["C", 0.1667, 0.1667, 0.1172], ["C", 0.3333, 0.5, 0.1172], ["C", 0.5, 0.8333, 0.1172], ["C", 0.5, 0.3333, 0.1172], ["C", 0.6667, 0.6667, 0.1172], ["C", 0.8333, 0.0, 0.1172], ["C", 0.6667, 0.1667, 0.1172], ["C", 0.8333, 0.5, 0.1172], ["C", 0.0, 0.8333, 0.1172], ["C", 0.0, 0.3333, 0.1172], ["Si", 0.1667, 0.6667, 0.1563], ["Si", 0.3333, 0.0, 0.1563], ["Si", 0.1667, 0.1667, 0.1563], ["Si", 0.3333, 0.5, 0.1563], ["Si", 0.5, 0.8333, 0.1563], ["Si", 0.5, 0.3333, 0.1563], ["Si", 0.6667, 0.6667, 0.1563], ["Si", 0.8333, 0.0, 0.1563], ["Si", 0.6667, 0.1667, 0.1563], ["Si", 0.8333, 0.5, 0.1563], ["Si", 0.0, 0.8333, 0.1563], ["Si", 0.0, 0.3333, 0.1563], ["C", 1.0, 0.5, 0.1692], ["C", 0.1667, 0.8333, 0.1692], ["C", 0.0, 0.0, 0.1692], ["C", 0.1667, 0.3333, 0.1692], ["C", 0.3333, 0.6667, 0.1692], ["C", 0.3333, 0.1667, 0.1692], ["C", 0.5, 0.5, 0.1692], ["C", 0.6667, 0.8333, 0.1692], ["C", 0.5, 1.0, 0.1692], ["C", 0.6667, 0.3333, 0.1692], ["C", 0.8333, 0.6667, 0.1692], ["C", 0.8333, 0.1667, 0.1692], ["Si", 1.0, 0.5, 0.2084], ["Si", 0.1667, 0.8333, 0.2084], ["Si", 0.0, 0.0, 0.2084], ["Si", 0.1667, 0.3333, 0.2084], ["Si", 0.3333, 0.6667, 0.2084], ["Si", 0.3333, 0.1667, 0.2084], ["Si", 0.5, 0.5, 0.2084], ["Si", 0.6667, 0.8333, 0.2084], ["Si", 0.5, 1.0, 0.2084], ["Si", 0.6667, 0.3333, 0.2084], ["Si", 0.8333, 0.6667, 0.2084], ["Si", 0.8333, 0.1667, 0.2084], ["C", 0.1667, 0.6667, 0.2214], ["C", 0.3333, 0.0, 0.2214], ["C", 0.1667, 0.1667, 0.2214], ["C", 0.3333, 0.5, 0.2214], ["C", 0.5, 0.8333, 0.2214], ["C", 0.5, 0.3333, 0.2214], ["C", 0.6667, 0.6667, 0.2214], ["C", 0.8333, 0.0, 0.2214], ["C", 0.6667, 0.1667, 0.2214], ["C", 0.8333, 0.5, 0.2214], ["C", 0.0, 0.8333, 0.2214], ["C", 0.0, 0.3333, 0.2214], ["H", 0.1667, 0.6667, 0.2436], ["H", 0.3333, 0.0, 0.2436], ["H", 0.1667, 0.1667, 0.2436], ["H", 0.3333, 0.5, 0.2436], ["H", 0.5, 0.8333, 0.2436], ["H", 0.5, 0.3333, 0.2436], ["H", 0.6667, 0.6667, 0.2436], ["H", 0.8333, 0.0, 0.2436], ["H", 0.6667, 0.1667, 0.2436], ["H", 0.8333, 0.5, 0.2436], ["H", 0.0, 0.8333, 0.2436], ["H", 0.0, 0.3333, 0.2436], ["O", 0.5794, 0.7647, 0.7848], ["O", 0.6101, 0.0574, 0.852], ["O", 0.9502, 0.8044, 0.6504], ["Sr", 0.7403, 0.6107, 0.6219], ["O", 0.6308, 0.725, 0.8578], ["O", 0.6813, 0.3823, 0.5987], ["O", 0.5294, 0.8992, 0.6517], ["N", 0.3378, 0.17, 0.963], ["N", 0.0728, 0.1816, 0.7173], ["O", 0.3195, 0.8836, 0.857], ["Sr", 0.8479, 0.4762, 0.9339], ["Hf", 0.1373, 0.9601, 0.6312], ["O", 0.3386, 0.1194, 0.7196], ["O", 0.3282, 0.6726, 0.6016], ["Sr", 0.792, 0.0196, 0.8028], ["Sr", 0.3237, 0.2492, 0.8719], ["Hf", 0.6206, 0.8101, 0.7456], ["Hf", 0.1616, 0.0721, 0.6984], ["O", 0.3193, 0.1526, 0.604], ["Sr", 0.1577, 0.2815, 0.7677], ["O", 0.0224, 0.8689, 0.7077], ["O", 0.0595, 0.0343, 0.7899], ["Hf", 0.1165, 0.713, 0.8662], ["N", 0.4541, 0.5451, 0.9133], ["Sr", 0.0655, 0.6691, 0.6724], ["Sr", 0.8768, 0.4511, 0.7487], ["O", 0.1609, 0.5554, 0.8022], ["O", 0.2914, 0.9199, 0.7936], ["N", 0.167, 0.2098, 0.9142], ["Hf", 0.4967, 0.1682, 0.94], ["O", 0.03, 0.5128, 0.9645], ["O", 0.6131, 0.104, 0.7964], ["Hf", 0.7805, 0.3474, 0.6851], ["O", 0.0232, 0.7146, 0.9009], ["O", 0.4046, 0.3636, 0.7681], ["Sr", 0.8066, 0.9772, 0.6366], ["O", 0.3357, 0.425, 0.6891], ["O", 0.3373, 0.4621, 0.8453], ["N", 0.0237, 0.7815, 0.8345], ["Hf", 0.62, 0.6459, 0.9435], ["O", 0.7419, 0.2082, 0.7198], ["Hf", 0.1434, 0.4505, 0.8367], ["O", 0.1025, 0.0649, 0.8519], ["Sr", 0.2672, 0.7119, 0.7618], ["O", 0.1219, 0.4883, 0.7268], ["Sr", 0.1264, 0.9371, 0.9317], ["Sr", 0.879, 0.8777, 0.8731], ["Hf", 0.1366, 0.3829, 0.6948], ["O", 0.1767, 0.8388, 0.6008], ["O", 0.6778, 0.8132, 0.6017], ["Sr", 0.5534, 0.5378, 0.8052], ["O", 0.662, 0.3207, 0.9657], ["O", 0.1538, 0.3475, 0.6027], ["Hf", 0.8527, 0.098, 0.7115], ["O", 0.9908, 0.5157, 0.8467], ["O", 0.9209, 0.2477, 0.6784], ["Hf", 0.3436, 0.3461, 0.9372], ["O", 0.6433, 0.6141, 0.6666], ["O", 0.0075, 0.0065, 0.9662], ["O", 0.7724, 0.9192, 0.6901], ["N", 0.8402, 0.1916, 0.6069], ["O", 0.5771, 0.2557, 0.6758], ["Hf", 0.6744, 0.9866, 0.9376], ["Hf", 0.805, 0.7175, 0.6929], ["Hf", 0.0045, 0.1534, 0.9413], ["O", 0.9803, 0.2656, 0.8226], ["Sr", 0.4604, 0.0086, 0.6929], ["O", 0.8428, 0.9888, 0.9176], ["O", 0.036, 0.6857, 0.7678], ["O", 0.8613, 0.4268, 0.6477], ["Sr", 0.6146, 0.198, 0.6281], ["O", 0.1705, 0.3289, 0.9658], ["Hf", 0.9833, 0.6163, 0.8071], ["O", 0.8047, 0.0004, 0.7507], ["Hf", 0.997, 0.3789, 0.6251], ["O", 0.3542, 0.0223, 0.9102], ["Hf", 0.3663, 0.8408, 0.6255], ["N", 0.2639, 0.9016, 0.6548], ["O", 0.0052, 0.5205, 0.599], ["Hf", 0.4915, 0.9885, 0.887], ["N", 0.6835, 0.6828, 0.7282], ["Sr", 0.2796, 0.6974, 0.9395], ["O", 0.8086, 0.6551, 0.9626], ["O", 0.1559, 0.4947, 0.6583], ["Hf", 0.4494, 0.646, 0.8789], ["Hf", 0.4484, 0.0005, 0.8223], ["O", 0.2293, 0.6024, 0.8729], ["O", 0.5062, 0.9969, 0.9649], ["Sr", 0.4847, 0.6944, 0.6805], ["Sr", 0.5147, 0.4082, 0.7142], ["O", 0.0007, 0.9846, 0.6024], ["O", 0.4892, 0.9951, 0.5995], ["N", 0.6349, 0.8157, 0.9641], ["N", 0.5006, 0.8305, 0.9059], ["Sr", 0.9493, 0.8419, 0.7553], ["O", 0.6447, 0.137, 0.9138], ["N", 0.7783, 0.4816, 0.7989], ["O", 0.4993, 0.5003, 0.6013], ["N", 0.4868, 0.4961, 0.9674], ["Sr", 0.7648, 0.2981, 0.8326], ["Sr", 0.3323, 0.3577, 0.6349], ["O", 0.1831, 0.82, 0.9659], ["O", 0.1623, 0.1208, 0.6585], ["O", 0.4611, 0.8135, 0.7247], ["O", 0.5107, 0.3272, 0.9171], ["Sr", 0.448, 0.1677, 0.7681], ["Hf", 0.154, 0.9901, 0.8203], ["N", 0.8314, 0.1566, 0.962], ["O", 0.386, 0.1451, 0.8276], ["N", 0.8312, 0.5363, 0.7027]]}, "definitions": "The barrier for holes is the channel's valence edge less the insulator's, and that for electrons is the insulator's conduction edge less the channel's. By our own rule, the glass's valence edge passes over one filled level for every 20 anions, which in oxides usually puts it 0.2 to 0.7 eV under the highest, and with nitrogen can put it further. Its conduction edge passes over up to as many empty levels that are spread over fewer than ten atoms.", "run_times": ["r²SCAN and HSE06 on the channel's crystal (8 atoms): 8 s on 16 vCPUs (Intel Xeon).", "melt, quench and vibrations of the glass with PET-MAD, 6 runs (104 atoms): 900 to 2,982 s each on 4 vCPUs (AMD EPYC, Intel Xeon).", "r²SCAN relaxation of the glass in the DFT code, 6 runs (104 atoms): 321 to 3,082 s each on 16 vCPUs (AMD EPYC, Intel Xeon).", "levels of the glass in the DFT code, once with HSE06 and twice with dielectric-dependent PBE0, 6 runs (104 atoms): 497 to 1,099 s each on 16 vCPUs (AMD EPYC, Intel Xeon).", "melt and quench of the insulator on the channel with PET-MAD, 10 runs (278 atoms): 1,179 to 1,968 s each on 16 vCPUs (AMD EPYC).", "r²SCAN relaxation of the stack in the DFT code, 10 runs (374 atoms): 199 to 702 s each on 16 vCPUs (AMD EPYC, Intel Xeon)."]}